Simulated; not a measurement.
{"formula": "Na3MgHP2O8", "space_group": "P-1", "property": "lattice thermal conductivity", "of": {"temperature_K": 300}, "method": {"name": "harmonic phonons by finite displacements in r²SCAN", "program": "Our DFT code for the forces and phonopy 4.13 for the interpolation, with our own scripts for the force constants and sums", "known_error": "In our tests of r²SCAN, 11 of 136 crystals with a measured structure had an imaginary mode, and in 7 crystals whose lowest mode was at 20i to 73i cm⁻¹, VASP's lay within 9 cm⁻¹ of it."}, "notes": ["The remaining notes are on the crystal's structure and ground state.", "The gap in r²SCAN is typically 20 to 30% too narrow, by our tests."], "caution": "Some of these results are doubtful; see the notes after them.", "values": {"conductivity_W_per_m_K": null}, "structure": {"cell": {"a": 5.148, "b": 5.196, "c": 6.806, "alpha": 90.42, "beta": 91.74, "gamma": 117.17}, "sites": [["Na", "1a", 0, 0, 0], ["Na", "2i", 0.3375, 0.7029, 0.713], ["Mg", "1b", 0, 0, 0.5], ["H", "1c", 0, 0.5, 0], ["P", "2i", 0.3384, 0.6451, 0.2568], ["O", "2i", 0.2114, 0.3177, 0.2887], ["O", "2i", 0.2146, 0.783, 0.4006], ["O", "2i", 0.2414, 0.6863, 0.0428], ["O", "2i", 0.3269, 0.2078, 0.7275]], "relaxed_in": "r²SCAN", "starting_structure": "a measured one from the Crystallography Open Database"}, "ground_state": {"method": "r²SCAN", "program": "our DFT code", "energy_above_hull_meV_per_atom": 0, "magnetic_order": "none"}, "notes_on_the_results": {"notes": ["No conductivity was calculated, since the Boltzmann equation needs every phonon to be real.", "There are imaginary modes at 8 of the 8 wavevectors that were calculated. The lowest calculated mode is 475i cm⁻¹ at Γ. It has 58% of its kinetic energy on H, 22% on P and 12% on O. H moves furthest. So the crystal would distort at 0 K, unless zero-point motion prevents it. Heat can make such a structure stable, which harmonic phonons can't show."]}, "run_times": {"this_property": ["Our DFT code, r²SCAN single point, 55 runs (15 atoms, 96 k-points): 13 to 21 s each on 4 vCPUs (AMD EPYC), summing to 16 min.", "Our DFT code, r²SCAN single point, 171 runs (30 atoms, 48 k-points): 8 to 14 s each on 16 vCPUs (AMD EPYC), summing to 31 min.", "Our DFT code, r²SCAN DFPT permittivity and Born charges with their ground state (15 atoms, 75 k-points, further k-points of its own for the field's response): 15 s on 16 vCPUs (AMD EPYC).", "phonopy, phonon spectrum and thermal properties from given force constants (15 atoms): 8 s on 4 vCPUs (AMD EPYC).", "phonopy, phonon density of states from given force constants (15 atoms): 4 s on 4 vCPUs (AMD EPYC).", "Together these used 9.5 vCPU-hours."]}}